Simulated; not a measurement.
{"formula": "BaCoP", "space_group": "Cmce", "property": "electric field gradients and quadrupole couplings", "method": {"name": "r²SCAN", "program": "our DFT code", "known_error": "In our tests on 74 crystals, none a known magnet or with a U, 83 quadrupole couplings lay typically 10% from the measured ones, but small ones can be far off, and in four salts with nearly degenerate d orbitals Fe's Mössbauer splittings were mostly 1.6 to 3 times too large."}, "notes": ["The gradients are for atoms at rest. Vzz is the tensor's principal value of largest size. A coupling is the size of eQVzz/h, for the isotope's tabulated quadrupole moment Q (Stone, IAEA, INDC(NDS)-0833, 2021).", "The remaining notes are on the crystal's structure and ground state.", "r²SCAN puts the magnetic metals Cr, Fe and Co too low in energy beside many of their compounds, so one that has been made can seem unstable, most of all where that element is among its competing phases.", "r²SCAN can give a metal moments that are too large, or that the real one lacks, and can choose the wrong order."], "caution": "Some of these results are doubtful; see the notes after them.", "structure": {"cell": {"a": 9.925, "b": 7.383, "c": 7.366}, "sites": [["Ba", "8d", 0.1852, 0, 0], ["Co", "8f", 0, 0.1184, 0.3806], ["P", "8f", 0, 0.1733, 0.6727]], "relaxed_in": "r²SCAN", "starting_structure": "a calculated one from the Open Quantum Materials Database"}, "values": {"sites": {"Ba": {"Vzz_1e21_V_per_m2": -5.24, "asymmetry": 0.18, "isotope": "137Ba", "quadrupole_coupling_size_MHz": 29.9, "highest_NQR_line_MHz": 15.0}, "Co": {"Vzz_1e21_V_per_m2": -9.2, "asymmetry": 0.5, "isotope": "59Co", "quadrupole_coupling_size_MHz": 93.4, "highest_NQR_line_MHz": 19.5}, "P": {"Vzz_1e21_V_per_m2": 4.6, "asymmetry": 0.95}}}, "ground_state": {"method": "r²SCAN", "program": "our DFT code", "energy_above_hull_meV_per_atom": 34, "magnetic_order": "antiferromagnetic"}, "repeats": [{"of": "a calculation of field gradients", "report": ["Electric field gradients at Co, by VASP in r²SCAN, for the crystal at rest. Vzz is the tensor's principal value of largest size, in 10²¹ V/m², and η its asymmetry. C_Q is the size of eQVzz/h, for ⁵⁹Co, which has spin 7/2 and Q = +420 mb. Every atom is held where it was in our DFT code's calculation of the field gradients.", "Co: Vzz = −8.86 to +6.67 and η = 0.40 to 0.53, so ⁵⁹Co has C_Q = 67.8 to 89.9 MHz and its highest NQR line at 14.3 to 18.7 MHz.", "Vzz at other sites: Ba −5.20 to −4.73, P −4.21 to +4.61 (with η = 1.00, so of unsure sign).", "In our tests in r²SCAN, gradients of over 10²¹ V/m² differed between the two codes by 2.5% in the median, and by 14% or more at one site in ten.", "The number of sites follows from the structure, which the repeat holds, so it isn't checked."]}], "notes_on_the_results": {"notes": ["By Löwdin's projections, Co's d orbitals hold 7.93 electrons, and dxy + dx²−y² − (dxz + dyz)/2 − dz² is −0.17, with z along the axis of Vzz. These counts move charge from anions to cations, so they compare only between sites with like neighbours, and to about 0.03 electron. A positive imbalance makes Vzz more positive, but uneven p orbitals, which aren't counted, often outweigh it.", "At Ba and P, a coarser mesh of k-points may change the gradient by up to a quarter, or by 0.04 × 10²¹ V/m² where it is small.", "The gradients are those of the magnetic state, whose order, uneven filling of the orbitals or slight distortion can give a site a gradient or an asymmetry that the structure's symmetry forbids. Where it makes a site's atoms differ, the largest is given. Vzz runs from −9.20 to +6.71 at Co, from −5.24 to −4.77 at Ba and from −4.11 to +4.60 at P. An NQR line leaves out the hyperfine field of that order, which would split it.", "Where the asymmetry is near 1, Vzz's sign and axis say little.", "The remaining notes are on the crystal's structure and ground state.", "In its magnetic order, a distortion strains the crystal by up to 0.3% and shifts atoms by up to 0.01 Å, which is averaged out in the structure that is given."]}, "run_times": {"this_property": ["Our DFT code, r²SCAN single point with electric field gradients, 2 runs (24 atoms, spin-polarised): 4.3 min (200 k-points) and 14 min (396 k-points) on 16 vCPUs (AMD EPYC).", "Our DFT code, r²SCAN single point (24 atoms, 192 k-points, spin-polarised): 5.2 min on 16 vCPUs (AMD EPYC).", "Together these used 6.4 vCPU-hours."]}}